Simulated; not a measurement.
{"formula": "IrI3", "space_group": "C2/m", "property": "band gap", "method": {"name": "HSE06, without phonons or spin–orbit coupling, but for the values that name the coupling", "program": "dft", "known_error": "In our tests on nine compounds of Pd, Pt or Ir without moments, none an oxide, fluoride or chloride, HSE06 missed the measured gap by 0.3 eV on average, either way."}, "notes": ["In our tests on eight semiconductors of Ru or Ir, HSE06's gaps were 0.3 eV wider than measured on average, and r²SCAN's were the nearer in six.", "HSE06's band edges were sought on its k-mesh, at points where the ground state's bands lie at or near their edges, and where its own levels pointed to a narrower gap. So a place that symmetry doesn't fix is usually taken from those bands, and is only rough.", "The change that spin–orbit coupling makes to the gap is from HSE06 made self-consistent with it.", "Coordinates of k are in the reciprocal axes of the conventional cell."], "structure": {"cell": {"a": 6.824, "b": 11.822, "c": 6.833, "beta": 108.02}, "sites": [["Ir", "4g", 0, 0.1666, 0], ["I", "4i", 0.2184, 0, 0.232], ["I", "8j", 0.247, 0.3238, 0.2296]], "relaxed_in": "r²SCAN+rVV10", "starting_structure": "a calculated one from the Materials Project"}, "values": {"band_gap_eV": 2.24, "gap_type": "indirect, but nearly direct", "valence_top_at": "zone-boundary point k = (0, 1, 0)", "conduction_bottom_at": "near k = (0.18, 1, 0.37)", "least_direct_gap_eV": 2.25, "least_direct_gap_at": "zone-boundary point k = (0, 1, 0)", "band_gap_with_spin_orbit_eV": 2.17, "gap_type_with_spin_orbit": "direct, or nearly so", "least_direct_gap_with_spin_orbit_eV": 2.17}, "measured": ["Measured: band gap 1.49 eV (powder, 295 K, diffuse reflectance)."], "ground_state": {"method": "r²SCAN+rVV10", "program": "dft", "energy_above_hull_meV_per_atom": 0, "band_gap_eV": 1.42, "band_gap_with_spin_orbit_eV": 1.35, "magnetic_order": "none"}, "run_times": {"this_property": ["HSE06 single point with band energies, 2 runs (8 atoms): 12 s (18 k-points, bands at 3 k-points) and 25 s (4×4×4 k-mesh, bands at 5 k-points) on 16 vCPUs.", "HSE06+SOC single point with band energies (8 atoms, 18 k-points, bands at 3 k-points): 2.5 min on 16 vCPUs (Intel Xeon).", "Together these used 50 vCPU-minutes."]}}